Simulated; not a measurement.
{"formula": "K2Cu3(SeO3)4", "space_group": "P-1", "property": "refractive index and optical absorption", "method": {"name": "r²SCAN by independent particles, moved to HSE06's gap, without excitons, local fields, phonons or spin–orbit coupling", "program": "dft", "known_error": "We have no test on magnets, and in our tests on 54 other crystals with direct gaps over 1.2 eV, it missed the refractive index measured below the gap by 3% on average."}, "notes": ["The onsets share the error of HSE06's gap. In our tests on nine magnetic oxides of copper, HSE06's gap was always wider than the measured one, by 1.4 eV on average.", "The remaining notes are on the crystal's structure and ground state.", "r²SCAN can choose the wrong magnetic order, or give one to a crystal that really has none."], "caution": "Some of these results are doubtful; see the notes after them.", "structure": {"cell": {"a": 5.435, "b": 7.232, "c": 8.376, "alpha": 96.68, "beta": 108.44, "gamma": 92.81}, "sites": [["K", "2i", 0.1483, 0.5804, 0.2894], ["Cu", "1a", 0, 0, 0], ["Cu", "2i", 0.3971, 0.7424, 0.776], ["Se", "2i", 0.1983, 0.1352, 0.4186], ["Se", "2i", 0.427, 0.1885, 0.8728], ["O", "2i", 0.0508, 0.7245, 0.6101], ["O", "2i", 0.1148, 0.9707, 0.2421], ["O", "2i", 0.2714, 0.2128, 0.0308], ["O", "2i", 0.272, 0.7606, 0.9705], ["O", "2i", 0.3751, 0.3769, 0.7773], ["O", "2i", 0.4426, 0.2785, 0.3986]], "relaxed_in": "r²SCAN", "starting_structure": "a calculated one from the Materials Project"}, "values": {"refractive_index_at_long_wavelengths": 1.83, "electronic_permittivity": 3.37, "refractive_index_at_589_nm": 1.88, "refractive_index_at_589_nm_by_polarisation": {"at 6° from b": 1.78, "nearly perpendicular to the ab plane": 1.89, "at 12° from a": 1.95}, "birefringence_at_long_wavelengths": 0.142, "birefringence_at_589_nm": 0.169, "abbe_number": 27, "onset_of_direct_absorption_at_1_per_μm_eV": 3.63, "onset_above_band_gap_eV": 0.04, "onset_of_direct_absorption_at_10_per_μm_eV": 3.79, "direct_absorption_at_589_nm_per_μm": 0, "efficiency_of_an_ideal_solar_cell_0.5_μm_thick_by_direct_absorption_percent": 0.6}, "ground_state": {"method": "r²SCAN", "program": "dft", "energy_above_hull_meV_per_atom": 0, "magnetic_order": "antiferromagnetic"}, "notes_on_the_results": {"notes": ["Every transition is moved up by 2.44 eV, which makes the least direct gap 3.62 eV, as in HSE06. The band gap in HSE06 is 3.59 eV, and without phonons nothing is absorbed between the two.", "The transition across r²SCAN's least direct gap is forbidden or nearly so: its Kane energy 2|p|²/m is under 0.01 eV. No transition at that point up to 3.0 eV higher has a mean Kane energy of 1 eV.", "Some polarisation reaches 1 per μm at 3.62 eV, and at 4.15 eV all of them do, a spread of 0.53 eV. The first polarisation lies at 11° from a and the last at 7° from b, 85° apart. In between, the strongest absorption falls back to 0.43 per μm, at 3.72 eV.", "Up to 11 eV, the mean ε₂, smoothed, has 6 peaks, of which the lowest in energy and the most prominent are 0.52 at 3.8 eV, 1.2 at 4.3 eV, 1.4 at 5.1 eV and 3.4 at 9.1 eV.", "The shift exceeds the gap that it corrects, so the strength of the absorption near the edge is uncertain. Where that absorption is strong, the index is uncertain too, even at long wavelengths. In a magnet one shift for all transitions is crude, and those within an ion's own shell, which colour many such crystals, are missing. Local fields, which are strong in a molecule or a molecular ion, would lower the index most along its bonds, and can halve the birefringence.", "The remaining notes are on the crystal's structure and ground state.", "Without a U, the gap in r²SCAN of a compound with moments on an open d shell can be several times too narrow."]}, "run_times": {"this_property": ["HSE06 single point with band energies (42 atoms, 18 k-points, bands at 6 k-points, spin-polarised): 3.9 min on 32 vCPUs (Intel Xeon).", "r²SCAN single point with independent-particle optics, 2 runs (42 atoms, 80 k-points, spin-polarised): 2.2 min (1 k-point for the optics, 54 empty bands) and 48 min (130 empty bands) on 16 vCPUs (AMD EPYC).", "Together these used 16 vCPU-hours."]}}